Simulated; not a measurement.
{"molecule": "SiH3F", "what": "How fluorosilane ionises, takes up an electron and breaks into ions, in the gas", "formula": "H3FSi", "about": "Each species is calculated as one molecule in vacuum, in its lowest form found. Molecules are chosen to fill series, and some have never been made.", "series": ["The ions of MH3F, in the gas", "The ions of SiFX3, in the gas", "The ions of SiH3X, in the gas", "The ions of SiHₙF, in the gas", "The ions of SiH₄₋ₙFₙ, in the gas", "Ions by the loss of H from MH3F, in the gas", "Ions by the loss of X from SiFX3, in the gas", "Ions by the loss of H from SiH3X, in the gas", "Ions by the loss of H from SiHₙF, in the gas", "Ions by the loss of H from SiH₄₋ₙFₙ, in the gas", "Ions by the loss of F from MH3F, in the gas", "Ions by the loss of F from SiFX3, in the gas", "Ions by the loss of X from SiH3X, in the gas", "Ions by the loss of F from SiHₙF, in the gas", "Ions by the loss of F from SiH₄₋ₙFₙ, in the gas"], "method": {"program": "PySCF 2.15.1, with density fitting. Our own code converges most of its orbitals, by direct minimisation, moves the atoms, and does some of its sums in a faster order.", "structures": "Relaxed in ωB97X-D3(BJ) and def2-TZVP (def2-SVP on C and H past 12 atoms), with core potentials beyond Kr, and with diffuse s and p functions for an anion. Differences of its forces gave the harmonic vibrations. Hirshfeld's charges and spins rest on spherical, spin-restricted Hartree–Fock atoms in their ground configurations, with fractional fillings.", "search": "A neutral's shapes, conformers and spins were searched with the learned potential OrbMol-v2, and then with DFT. Each ion was relaxed in its likely spins, first in def2-SVP, from the neutral's structure, from forms that the potential proposed and, with up to 8 atoms, from stretched and bent ones. It's the lowest form that any start reached, even if its bonds changed. Other isomers weren't searched for, and may lie lower.", "energies": "Differences of single points on those structures, with all electrons and scalar relativity (X2C), in x2c-TZVPPall with diffuse s, p and d functions (on H, x2c-TZVPall with a diffuse s). Each electronic state is the lowest found in ωB97X-D3(BJ), and the other methods start from it. Open shells are unrestricted, and so is a singlet where that was found to lower it. The main method is ωB97M-V, whose VV10 term is added after convergence, and B2GP-PLYP is a double hybrid. Each species has the spin that is lowest in ωB97M-V, unless all three other functionals put another lower. PBE0, and r²SCAN more so, tend to spread a hole or an extra electron too widely, which makes such ions too stable. An anion counts only if it holds its electron, in ωB97M-V and at its own structure, since the energy of one that doesn't depends on the basis.", "CCSD(T)": "On BHandHLYP's determinant of the same state, in x2c-QZVPPall with diffuse s to f functions (on H, x2c-TZVPPall with diffuse s and p). The empty orbitals are cut to the natural ones with fillings over about 10⁻⁴, and MP2 adds the rest. The valence is correlated, with the outer core of groups 1 to 12 and the filled d shell of groups 13 and 14. It isn't extrapolated to a complete basis.", "shared_terms": "Every method's value includes the same spin–orbit shift, from two-component X2C with Boettger's screening, in a split-valence basis, with 30% exact and 70% non-collinear Slater exchange, whose spin part is scaled where a transition metal's spin would otherwise change. In tests that scaling itself lowered a state by up to 0.14 eV (2% of an ionisation energy), and which states had it isn't recorded. The shift can also miss much of a degenerate level's lowering, which matters most in small radicals of heavy metals. Adiabatic values and thresholds are for 0 K, with the same unscaled zero-point energies. Vertical ones have none. An affinity is positive where the anion lies below the neutral.", "neutrals_whose_search_was_refined_in_PBE0-D3(BJ)_in_dft": ["SiH3F", "SiH2F", "SiH3"]}, "checks_against_measurements": ["On 58 measured vertical ionisation energies of main-group molecules (all closed-shell, and mostly halides, hydrides and organics), ωB97M-V is off by a mean of 0.14 eV (1.3%), which passes the limit of 3% that was set beforehand, as do its trends. Its mean signed error is -0.7%, and its largest is 0.64 eV. Its differences between related molecules are 8% off, and 123 of the 123 that are clearly not zero have the right sign. The other methods' mean errors are PBE0-D3(BJ) 2.6% on 58, r²SCAN-D4 3.9% on 58, B2GP-PLYP-D3(BJ) 1.5% on 58, CCSD(T) 0.8% on 57.", "On 34 measured adiabatic ionisation energies of main-group molecules (mostly small hydrides, halides and alkyls, and none of Ga, In, Sn or Zn), ωB97M-V is off by a mean of 0.16 eV (1.6%), which passes the limit of 3% that was set beforehand, as do its trends. It had no case like this one, so this counts as unchecked.", "On 16 measured thresholds of dissociative ionisation (of halomethanes, three hydrides and three carbonyls), ωB97M-V is off by a mean of 0.25 eV (2.1%), which passes the limit of 3% that was set beforehand, as do its trends. It had no case like this one, so this counts as unchecked.", "Vertical affinities and the other thresholds have no check of their own."], "check_of_the_search": "120 of these molecules, of up to 25 atoms, were drawn at random and calculated again from other starts, with twice the search. Of 63 main-group ones, 59 kept their ionisation energies and adiabatic affinity within 0.05 eV (about 0.5% of an ionisation energy), and in 1 a value changed by over 0.2 eV or only one search found the ion. Of 57 with a transition metal, 54 kept their ionisation energies and adiabatic affinity within 0.05 eV (about 0.5% of an ionisation energy), and in none a value changed by over 0.2 eV or only one search found the ion.", "check_in_a_second_code": "Psi4 1.11 repeated ωB97M-V's single points for 56 small molecules drawn at random, from its own first guess and with no search for the electronic state. Of 99 adiabatic ionisation energies and affinities, 88 agree within 0.02 eV (about 0.2% of an ionisation energy, or 1% of an affinity), and 9 differ by over 0.1 eV. In 8 of those Psi4's total energies are the higher, as they would be if it stopped in a higher state. The median difference is 0.3 meV. ", "ionisation": {"vertical_ionisation_energy": {"eV": {"ωB97M-V": 12.65, "PBE0-D3(BJ)": 12.47, "r²SCAN-D4": 12.28, "B2GP-PLYP-D3(BJ)": 12.7, "CCSD(T)": 12.86}, "agreement": "They agree on its sign, and span 0.58 eV (5% of ωB97M-V's).", "of_which_eV": {"spin–orbit": -0.01}}, "adiabatic_ionisation_energy": {"the_ion_is": "loosely held pieces", "eV": {"ωB97M-V": 11.08, "PBE0-D3(BJ)": 11.0, "r²SCAN-D4": 10.95, "B2GP-PLYP-D3(BJ)": 11.09, "CCSD(T)": 11.22}, "agreement": "They agree on its sign, and span 0.27 eV (2% of ωB97M-V's).", "of_which_eV": {"zero-point": -0.1, "spin–orbit": 0.0}}, "the_ion's_relaxation_from_the_neutral's_structure_in_ωB97M-V_eV": -1.47, "the_orbital_that_is_emptied_in_ωB97M-V": {"percent_on": {"H 1s": 56, "Si 3p": 23, "F 2p": 17}, "rms_radius_Å": 1.6, "without_that_electron_it_is_a": "doublet"}, "notes": ["SiH3F⁺ has 2 stretched or broken Si–H bonds (1.99, 2.06 Å) and 1 new H–H contact at a bonding distance (0.77 Å). Without the long bonds, its pieces are SiHF (Hirshfeld charge +0.75) and H2 (Hirshfeld charge +0.25).", "A spectrum is unlikely to show the adiabatic value, since that form is so unlike the neutral, and a barrier may lie between them.", "In the search's def2-SVP, the lowest form with the neutral's bonds is a doublet 0.5 eV higher, which may not be a minimum."]}, "attachment": {"notes": ["At the neutral's structure, SiH3F⁻ isn't bound in these calculations, so no vertical affinity is given.", "No form of SiH3F⁻ was found that holds its electron and lies less than 1 eV above SiH3F, in ωB97X-D3(BJ) and without zero-point energy."]}, "breaking": {"a_threshold_is": "The least energy that an electron has to bring, for two parts at rest in their lowest forms. An ion can appear later than that, since no barrier or rate of breaking is calculated, and attachment happens only at the molecule's resonances, which aren't calculated either. A negative threshold means that the step gives out energy. To break a bond into neutrals or an ion pair, an electron usually has to excite the molecule first, which can take several eV more than the energy given. Only the breaks that are listed were calculated, and another, such as one within a ligand or the loss of H2 or HX, may need less.", "breaks": [{"parts": [{"species": "SiH2F", "name": "fluorosilyl radical", "spins": {"SiH2F": "doublet", "SiH2F⁺": "singlet", "SiH2F⁻": "singlet"}, "in_ωB97M-V_eV": {"adiabatic ionisation energy": 7.95, "adiabatic electron affinity": 1.55}}, {"species": "H", "name": "hydrogen atom", "spins": {"H": "doublet", "H⁺": "singlet", "H⁻": "singlet"}, "in_ωB97M-V_eV": {"adiabatic ionisation energy": 13.45, "adiabatic electron affinity": 0.76}}], "thresholds": [{"bond dissociation energy at 0 K": "SiH3F → SiH2F + H", "eV": {"ωB97M-V": 4.01, "PBE0-D3(BJ)": 3.78, "r²SCAN-D4": 3.79, "B2GP-PLYP-D3(BJ)": 3.91, "CCSD(T)": 4.01}, "agreement": "They agree on its sign, and span 0.23 eV (6% of ωB97M-V's).", "of_which_eV": {"zero-point": -0.27, "spin–orbit": 0.0}}, {"dissociative ionisation": "e⁻ + SiH3F → SiH2F⁺ + H + 2 e⁻", "eV": {"ωB97M-V": 11.96, "PBE0-D3(BJ)": 11.98, "r²SCAN-D4": 12.06, "B2GP-PLYP-D3(BJ)": 11.93, "CCSD(T)": 12.05}, "agreement": "They agree on its sign, and span 0.13 eV (1% of ωB97M-V's).", "of_which_eV": {"zero-point": -0.25, "spin–orbit": 0.0}, "dissociation_energy_of_SiH3F⁺_into_these_in_ωB97M-V_eV": 0.87}, {"dissociative ionisation": "e⁻ + SiH3F → SiH2F + H⁺ + 2 e⁻", "eV": {"ωB97M-V": 17.46, "PBE0-D3(BJ)": 17.42, "r²SCAN-D4": 17.4, "B2GP-PLYP-D3(BJ)": 17.49, "CCSD(T)": 17.61}, "agreement": "They agree on its sign, and span 0.21 eV (1% of ωB97M-V's).", "of_which_eV": {"zero-point": -0.27, "spin–orbit": 0.0}, "dissociation_energy_of_SiH3F⁺_into_these_in_ωB97M-V_eV": 6.37}, {"dissociative attachment": "e⁻ + SiH3F → SiH2F⁻ + H", "eV": {"ωB97M-V": 2.46, "PBE0-D3(BJ)": 2.4, "r²SCAN-D4": 2.48, "B2GP-PLYP-D3(BJ)": 2.57, "CCSD(T)": 2.55}, "agreement": "They agree on its sign, and span 0.17 eV (7% of ωB97M-V's).", "of_which_eV": {"zero-point": -0.32, "spin–orbit": 0.0}}, {"dissociative attachment": "e⁻ + SiH3F → SiH2F + H⁻", "eV": {"ωB97M-V": 3.24, "PBE0-D3(BJ)": 3.2, "r²SCAN-D4": 3.11, "B2GP-PLYP-D3(BJ)": 3.4, "CCSD(T)": 3.29}, "agreement": "They agree on its sign, and span 0.29 eV (9% of ωB97M-V's).", "of_which_eV": {"zero-point": -0.27, "spin–orbit": 0.0}}, {"ion pair": "e⁻ + SiH3F → SiH2F⁺ + H⁻ + e⁻", "eV": {"ωB97M-V": 11.2, "PBE0-D3(BJ)": 11.39, "r²SCAN-D4": 11.38, "B2GP-PLYP-D3(BJ)": 11.43, "CCSD(T)": 11.33}, "agreement": "They agree on its sign, and span 0.23 eV (2% of ωB97M-V's).", "of_which_eV": {"zero-point": -0.25, "spin–orbit": 0.0}}]}, {"parts": [{"species": "SiH3", "name": "silyl radical", "spins": {"SiH3": "doublet", "SiH3⁺": "singlet", "SiH3⁻": "singlet"}, "in_ωB97M-V_eV": {"adiabatic ionisation energy": 7.97, "adiabatic electron affinity": 1.45}}, {"species": "F", "name": "fluorine atom", "spins": {"F": "doublet", "F⁺": "triplet", "F⁻": "singlet"}, "in_ωB97M-V_eV": {"adiabatic ionisation energy": 17.43, "adiabatic electron affinity": 3.34}}], "thresholds": [{"bond dissociation energy at 0 K": "SiH3F → SiH3 + F", "eV": {"ωB97M-V": 6.45, "PBE0-D3(BJ)": 6.17, "r²SCAN-D4": 6.25, "B2GP-PLYP-D3(BJ)": 6.4, "CCSD(T)": 6.44}, "agreement": "They agree on its sign, and span 0.28 eV (4% of ωB97M-V's).", "of_which_eV": {"zero-point": -0.17, "spin–orbit": 0.0}}, {"dissociative ionisation": "e⁻ + SiH3F → SiH3⁺ + F + 2 e⁻", "eV": {"ωB97M-V": 14.42, "PBE0-D3(BJ)": 14.4, "r²SCAN-D4": 14.59, "B2GP-PLYP-D3(BJ)": 14.41, "CCSD(T)": 14.54}, "agreement": "They agree on its sign, and span 0.19 eV (1% of ωB97M-V's).", "of_which_eV": {"zero-point": -0.14, "spin–orbit": 0.0}, "dissociation_energy_of_SiH3F⁺_into_these_in_ωB97M-V_eV": 3.34}, {"dissociative ionisation": "e⁻ + SiH3F → SiH3 + F⁺ + 2 e⁻", "eV": {"ωB97M-V": 23.88, "PBE0-D3(BJ)": 23.6, "r²SCAN-D4": 23.77, "B2GP-PLYP-D3(BJ)": 23.77, "CCSD(T)": 23.77}, "agreement": "They agree on its sign, and span 0.28 eV (1% of ωB97M-V's).", "of_which_eV": {"zero-point": -0.17, "spin–orbit": 0.0}, "dissociation_energy_of_SiH3F⁺_into_these_in_ωB97M-V_eV": 12.79}, {"dissociative attachment": "e⁻ + SiH3F → SiH3⁻ + F", "eV": {"ωB97M-V": 5.0, "PBE0-D3(BJ)": 4.86, "r²SCAN-D4": 4.98, "B2GP-PLYP-D3(BJ)": 5.15, "CCSD(T)": 5.07}, "agreement": "They agree on its sign, and span 0.29 eV (6% of ωB97M-V's).", "of_which_eV": {"zero-point": -0.22, "spin–orbit": 0.0}}, {"dissociative attachment": "e⁻ + SiH3F → SiH3 + F⁻", "eV": {"ωB97M-V": 3.11, "PBE0-D3(BJ)": 2.95, "r²SCAN-D4": 2.96, "B2GP-PLYP-D3(BJ)": 3.04, "CCSD(T)": 3.1}, "agreement": "They agree on its sign, and span 0.16 eV (5% of ωB97M-V's).", "of_which_eV": {"zero-point": -0.17, "spin–orbit": 0.0}}, {"ion pair": "e⁻ + SiH3F → SiH3⁺ + F⁻ + e⁻", "eV": {"ωB97M-V": 11.08, "PBE0-D3(BJ)": 11.18, "r²SCAN-D4": 11.3, "B2GP-PLYP-D3(BJ)": 11.06, "CCSD(T)": 11.2}, "agreement": "They agree on its sign, and span 0.24 eV (2% of ωB97M-V's).", "of_which_eV": {"zero-point": -0.14, "spin–orbit": 0.0}}]}], "notes": ["In ωB97M-V the lowest dissociative ionisation here is e⁻ + SiH3F → SiH2F⁺ + H + 2 e⁻, at 11.96 eV. It's the lowest in the other methods too.", "In ωB97M-V the lowest dissociative attachment here is e⁻ + SiH3F → SiH2F⁻ + H, at 2.46 eV. It's the lowest in the other methods too."]}, "structures": [{"species": "SiH3F", "spin": "singlet", "in_ωB97X-D3(BJ)": {"parts": [{"part": "Si", "count": 1, "Hirshfeld_charge_e": 0.42}, {"part": "H", "count": 3, "distances_Å": {"Si–H": 1.479}, "Hirshfeld_charge_e": -0.07}, {"part": "F", "count": 1, "distances_Å": {"Si–F": 1.606}, "Hirshfeld_charge_e": -0.21}], "angles_degrees": {"F–Si–H": [108], "H–Si–H": [111]}, "zero_point_energy_eV": 0.751, "harmonic_wavenumbers_cm⁻¹": "727 728 877 974 975 1002 2277 2279 2280", "atoms_Å": "Si 0.000 0.000 0.000; H 0.004 1.118 -0.969; H -0.948 0.271 1.103; H 1.361 -0.236 0.529; F -0.481 -1.327 -0.765"}}, {"species": "SiH3F⁺", "spin": "doublet", "⟨S²⟩_in_ωB97M-V": 0.75, "starts_relaxed": {"by the learned potential": 22, "by DFT": 10}, "in_ωB97X-D3(BJ)": {"parts": [{"part": "Si", "count": 1, "Hirshfeld_charge_e": 0.8, "Hirshfeld_spin": 0.74}, {"part": "H", "count": 1, "distances_Å": {"Si–H": 1.992}, "Hirshfeld_charge_e": 0.12, "Hirshfeld_spin": 0.02}, {"part": "H", "count": 1, "distances_Å": {"Si–H": 2.06}, "Hirshfeld_charge_e": 0.13, "Hirshfeld_spin": 0.04}, {"part": "H", "count": 1, "distances_Å": {"Si–H": 1.489}, "Hirshfeld_charge_e": 0.05, "Hirshfeld_spin": 0.13}, {"part": "F", "count": 1, "distances_Å": {"Si–F": 1.554}, "Hirshfeld_charge_e": -0.1, "Hirshfeld_spin": 0.07}], "angles_degrees": {"F–Si–H": [93, 97, 115], "H–Si–H": [22, 86, 103]}, "zero_point_energy_eV": 0.653, "harmonic_wavenumbers_cm⁻¹": "272 343 572 605 709 884 1008 2178 3961", "atoms_Å": "Si 0.000 0.000 0.000; H 0.112 -0.902 -1.772; H -0.050 -0.197 -2.050; H 0.652 1.315 -0.253; F -1.550 0.049 0.105"}}], "run_times": ["ωB97X-D3(BJ) relaxations of a neutral species, with its vibrations, and its single points in four functionals and with spin–orbit coupling, and its ions at that structure, its Hartree–Fock orbitals and its dipole in small fields, in PySCF, 5 runs (1 to 5 atoms): 6 to 75 s each on 4 vCPUs (AMD EPYC, Intel Xeon).", "CCSD(T) in a quadruple-zeta basis, in PySCF, 14 runs (1 to 5 atoms): 4 to 29 s each on 4 vCPUs (AMD EPYC, Intel Xeon).", "search over the ions' shapes, conformers and spins, with the learned potential OrbMol-v2, 3 runs (4 to 5 atoms): 14 to 27 s each on 4 vCPUs (AMD EPYC).", "ωB97X-D3(BJ) relaxations of a cation, with its vibrations, and its single points in four functionals and with spin–orbit coupling, in PySCF, 5 runs (1 to 5 atoms): 4 to 102 s each on 4 vCPUs (AMD EPYC).", "ωB97X-D3(BJ) relaxations of an anion, in PySCF (5 atoms): 67 s on 4 vCPUs (AMD EPYC).", "ωB97X-D3(BJ) relaxations of an anion, with its vibrations, and its single points in four functionals and with spin–orbit coupling, in PySCF, 4 runs (1 to 4 atoms): 4 to 78 s each on 4 vCPUs (AMD EPYC)."]}